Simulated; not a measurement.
{"what": "Modifying a surface, as before an etch: added F, on bare W(100)", "coverage": "6 F atoms in the cell, which is 7.5 per nm², or 3/4 for each (1×1) cell of the unreconstructed face", "series": "The coverage changes, through 1, 2, 4, 6, 8, 12, 16 and 24 in the cell.", "method": "Plane-wave PAW DFT in our DFT code, with a smooth cutoff centred on 570 eV, a shifted 4×4 mesh, a dipole correction, and Gaussian smearing of 0.2 eV, extrapolated to zero. Slabs and gases were relaxed in r²SCAN+rVV10. RPBE and rev-vdW-DF2 are single points on the r²SCAN+rVV10 structures and lattice, and of those only rev-vdW-DF2 has dispersion. The cell keeps the untreated lattice, so a modified layer can be strained. Energies have no zero-point, thermal or spin–orbit terms, and none is a barrier. Each slab's energy had a search for lower electronic states, spin-polarised ones included. Each gas is the lowest of a few shapes, in each functional's own lowest spin, which needn't be the measured ground state.", "starting_surface": "W₅₆, over 80.0 Å². The slab was cut from the bulk crystal, with 7 atomic layers. The lowest 2 are held at the bulk's places.", "search": "Basin hopping with short anneals, on the learned potentials PET-MAD-XS and PET-MAD-S (1.6), which have no spin, tried 7,130 structures, with the added atoms on the surface, in its bonds and beneath it. The surface's own atoms could move, but none was added or lost. A structure didn't count if a molecule had come off, if two like added atoms had bonded, if one lay among the held atoms, or if it stood over 6 Å above the starting top. DFT calculated 16 of them and relaxed 5, with PET-MAD-S choosing the optimiser's steps. The lowest in this cell needn't be the real surface's form, nor one that it can reach.", "known_errors": "This kind's check against measurements passed for structures, and missed for energies and levels. In r²SCAN+rVV10, 25 bond lengths of adatoms on metals, Si and Ge were off by a mean 1.3% (0.03 Å), and the commonest site was right in all 30 layers, though for I on Ni(100) the lowest structure was a rebuilt one, and not the measured overlayer. It overbound H, O, Cl and I on metals by a mean 12% of the bond to the free atom (0.41 eV in 14 cases, against a mark of 8%), and by 28% in the four with a halogen. On those 14, rev-vdW-DF2 erred by 12% and RPBE by 5%. They take the lowest calculated coverage, which can be below the measured one. In r²SCAN+rVV10, eight changes of a work function, ionisation energy or electron affinity were off by a mean 38% (0.51 eV, against a mark of 25%), and 11 of 12 measured signs were right. The largest error was 87% (2.6 eV), for O on diamond, where the search found a rebuilt layer that the real surface needn't have. Against nine measured enthalpies of reactions among main-group gases, the bare electronic energies were off by a mean 2% (0.16 eV) in r²SCAN+rVV10, 8% in RPBE, 5% in rev-vdW-DF2 and 2% in HSE06. Against four of tungsten's fluorides, which also lack spin–orbit coupling, r²SCAN+rVV10 overbound by a mean 7% (0.9 eV). Removal energies haven't been checked against measurements, and aren't etch rates. They can jump by several eV between coverages, with how well the hole heals. Of about 1,600 whose remaining atoms another calculation also reached, a fifth were over 10% lower with the rest in its lowest known form. RPBE's removal energies can be far below the others'. In one test each on Si, TiN and HfO₂, relaxing the slabs in RPBE at its own volume raised them by 1, 5 and 19% (up to 0.65 eV), which closed under a fifth of that difference. A second search, twice as hard and from another seed, ended over 0.05 eV a cell above or below the first in 3 of 78 plain overlayers, and in 33 of 76 rebuilt layers. Those 33 differed by a median 3% of the mean reaction energy (0.04 eV), and four by over 10%. On the same structures and one k-point, VASP differed from our DFT code by a mean 0.7% in both 173 reaction energies (0.01 eV) and 100 removal energies (0.03 eV). ", "doubts": ["Some of these results are doubtful; see the notes after them."], "lowest_structure_in_r²SCAN+rVV10": "The added atoms lie on the surface, and break none of its back bonds.", "reaction_energies_eV (negative is downhill)": [{"reaction": "1/2 F₂(g) → F(surface)", "mean_from_the_starting_surface": {"r²SCAN+rVV10": -4.8, "RPBE": -4.32, "rev-vdW-DF2": -4.5}, "methods_on_its_sign": "they agree", "mean_from_4_to_6_in_the_cell": {"r²SCAN+rVV10": -4.82, "RPBE": -4.34, "rev-vdW-DF2": -4.51}}, {"reaction": "F(g) → F(surface)", "mean_from_the_starting_surface": {"r²SCAN+rVV10": -5.66, "RPBE": -5.3, "rev-vdW-DF2": -5.68}, "methods_on_its_sign": "they agree"}, {"reaction": "HF(g) → F(surface) + 1/2 H₂(g)", "mean_from_the_starting_surface": {"r²SCAN+rVV10": -1.99, "RPBE": -1.62, "rev-vdW-DF2": -1.79}, "methods_on_its_sign": "they agree"}], "taking_off_an_atom": {"about": "The energy to take one atom of the surface into the gas, alone or with ligands from within 5 Å. PET-MAD-S ranked up to 12 unlike atoms that have enough within that reach, mostly with only their own and the nearest others, and DFT relaxed what the easiest of those left behind. That had no further search, so each value is an upper bound on its reaction's energy in this cell. A lone atom was taken from a modified site. Bonds and moves are net changes, since a like atom can drop into the hole. Only these products were tried.", "from_this_surface": [{"leaves_as": "WF(g)", "its_unpaired_electrons_in_r²SCAN+rVV10": 5, "energy_eV": {"r²SCAN+rVV10": 8.54, "RPBE": 7.37, "rev-vdW-DF2": 8.58}, "methods_on_the_sign": "they agree", "bonds_cut": {"W–W": 6}, "its_ligands": "It had 1 of its 1 ligand already.", "atoms_tried": 9, "largest_move_of_the_rest_Å": 0.29, "doubts": ["Some of these results are doubtful; see the notes after them."], "notes_on_the_results": {"doubts": ["It's magnetic in r²SCAN+rVV10 (6.3 μB over all atoms) but hardly or not at all in RPBE, so that may be r²SCAN's known excess of magnetism."]}}, {"leaves_as": "WF₄(g)", "its_unpaired_electrons_in_r²SCAN+rVV10": 0, "energy_eV": {"r²SCAN+rVV10": 8.37, "RPBE": 6.6, "rev-vdW-DF2": 7.48}, "methods_on_the_sign": "they agree", "bonds_cut": {"W–W": 6, "W–F": 3}, "net_bonds_gained_by_the_rest": {"W–W": -2}, "its_ligands": "It had 1 of its 4 ligands, and took 3 from other atoms.", "atoms_tried": 5, "largest_move_of_the_rest_Å": 0.51, "doubts": ["Some of these results are doubtful; see the notes after them."], "notes_on_the_results": {"doubts": ["It's magnetic in r²SCAN+rVV10 (6.4 μB over all atoms) but hardly or not at all in RPBE, so that may be r²SCAN's known excess of magnetism."]}}, {"leaves_as": "WF₆(g)", "its_unpaired_electrons_in_r²SCAN+rVV10": 0, "energy_eV": {"r²SCAN+rVV10": 9.42, "RPBE": 7.52, "rev-vdW-DF2": 8.31}, "methods_on_the_sign": "they agree", "bonds_cut": {"W–W": 6, "W–F": 5}, "its_ligands": "It had 1 of its 6 ligands, and took 5 from other atoms.", "atoms_tried": 1, "largest_move_of_the_rest_Å": 0.23, "doubts": ["Some of these results are doubtful; see the notes after them."], "notes_on_the_results": {"doubts": ["It's magnetic in r²SCAN+rVV10 (6.3 μB over all atoms) but hardly or not at all in RPBE, so that may be r²SCAN's known excess of magnetism."]}}], "from_the_starting_surface": [{"leaves_as": "W(g)", "its_unpaired_electrons_in_r²SCAN+rVV10": 6, "energy_eV": {"r²SCAN+rVV10": 8.8, "RPBE": 7.91, "rev-vdW-DF2": 9.04}, "methods_on_the_sign": "they agree", "bonds_cut": {"W–W": 6}, "atoms_tried": 3, "largest_move_of_the_rest_Å": 0.24, "doubts": ["Some of these results are doubtful; see the notes after them."], "notes_on_the_results": {"doubts": ["It's magnetic in r²SCAN+rVV10 (6.3 μB over all atoms) but hardly or not at all in RPBE, so that may be r²SCAN's known excess of magnetism."]}}]}, "the_modified_layer": {"about": "All in r²SCAN+rVV10, as means over each group. For the surface's own atoms, two numbers are the values before and after the modification. Bonds are judged by distance. A back bond joins two of the starting surface's atoms, other than H and terminal groups, and counts as broken once it's 25% longer or another atom has gone into it. ICOHP (more negative for a stronger covalent bond, and not a bond energy) and the bond order ICOBI come from our DFT code's own, still provisional projection, and compare only between bonds of the same elements. Bader's charges are left out where their basins are in doubt. Löwdin's depend on the projection, and show only trends.", "added_atoms": [{"atoms": "6 F, bonded to 1 W", "height_over_those_Å": 1.85, "Bader_charge_e": -0.64, "Löwdin_charge_e": -0.41, "F–W": {"length_Å": 1.864, "ICOHP_eV": -6.34, "ICOBI": 0.72}}], "lowest_and_highest_added_atom_over_the_starting_top_Å": [1.92, 1.99], "mean_distance_to_the_nearest_like_added_atom_Å": {"F": 3.23}, "the_surface's_atoms": [{"atoms": "6 W, bonded to 1 F of the added atoms", "rise_Å": 0.09, "Bader_charge_e": [-0.11, 0.59], "change_of_Löwdin_charge_e": 0.45, "back_bonds_an_atom": {"before": 6.0, "kept": 6.0}, "kept_back_bonds": {"to": "W", "length_Å": [2.73, 2.776], "ICOHP_eV": [-2.53, -2.33], "ICOBI": [0.614, 0.555]}}], "broken_back_bonds_in_the_cell": 0, "the_cell's_net_and_summed_absolute_moments_μB": {"before": [5.12, 6.1], "after": [5.08, 6.4], "note": "5.9 of that last sum lies on the held atoms at the slab's back, and not in the modified layer."}}, "levels_eV": {"work_function_before_and_after": {"r²SCAN+rVV10": [4.43, 6.1], "RPBE": [4.17, 5.8], "rev-vdW-DF2": [4.57, 6.15]}, "its_change": {"r²SCAN+rVV10": 1.67, "RPBE": 1.62, "rev-vdW-DF2": 1.58}}, "other_structures": {"others_that_r²SCAN+rVV10_relaxed_to_within_0.01_to_0.2_eV_a_cell": 0, "some_with_other_sites_or_bonds (which needn't be the next lowest)": [{"r²SCAN+rVV10_energy_above_this_one_eV_a_cell": 0.21, "added_atoms": "4 F bonded to 2 W; 2 F bonded to 1 W. Broken bonds of the surface's own: 0. New ones: 1."}]}, "structure": {"about": "Relaxed in r²SCAN+rVV10, in Cartesian Å, and without its 32 deepest atoms.", "cell": [[8.942, 0.0, 0.0], [0.0, 8.942, 0.0], [0.0, 0.0, 29.0]], "added": ["F 4.57 6.71 13.35", "F 4.58 2.23 13.35", "F 2.22 0.00 13.29", "F 2.22 4.47 13.29", "F 8.84 2.23 13.29", "F 8.84 6.71 13.29"], "others": ["W 4.74 6.71 11.50", "W 4.74 2.24 11.50", "W 0.21 2.23 11.45", "W 0.21 6.71 11.45", "W 2.01 0.00 11.44", "W 2.01 4.47 11.43", "W 6.47 8.94 11.34", "W 6.47 4.47 11.34", "W 4.45 0.00 9.92", "W 4.45 4.47 9.92", "W 2.29 6.71 9.90", "W 2.29 2.24 9.90", "W 6.75 2.24 9.89", "W 6.75 6.71 9.89", "W 8.92 0.00 9.89", "W 8.92 4.47 9.89", "W 4.48 2.24 8.30", "W 4.48 6.71 8.30", "W 2.22 4.47 8.30", "W 2.22 8.94 8.30", "W 6.70 4.47 8.30", "W 6.70 0.00 8.30", "W 0.01 6.71 8.29", "W 0.01 2.24 8.29"]}, "notes_on_the_results": {"doubts": ["It's magnetic in r²SCAN+rVV10 (6.4 μB over all atoms) but hardly or not at all in RPBE, so that may be r²SCAN's known excess of magnetism.", "Of the starting surface: It's magnetic in r²SCAN+rVV10 (6.1 μB over all atoms) but hardly or not at all in RPBE, so that may be r²SCAN's known excess of magnetism."]}, "run_times": ["r²SCAN+rVV10 relaxation of the starting surface in our DFT code, with other functionals' single points (56 atoms): 7,094 s on 16 vCPUs (AMD EPYC 9755).", "r²SCAN+rVV10 relaxations of a gas in our DFT code, with other functionals' single points, 8 runs (1 to 7 atoms): 29 to 1,881 s each on 8 vCPUs (AMD EPYC).", "r²SCAN+rVV10 relaxations with the treatment undone, in our DFT code (56 atoms): 942 s on 32 vCPUs (AMD EPYC).", "r²SCAN+rVV10 relaxations of the surfaces that products leave behind, in our DFT code, with other functionals' single points, 2 runs (55 to 60 atoms): 1,364 to 13,839 s each on 32 vCPUs (AMD EPYC, Intel Xeon).", "basin hopping on the learned potentials PET-MAD-XS and PET-MAD-S (1.6), 2 runs (62 atoms): 893 to 897 s each on 16 vCPUs (AMD EPYC).", "r²SCAN+rVV10 relaxations of a coverage's candidates in our DFT code, with other functionals' single points (62 atoms): 9,527 s on 32 vCPUs (AMD EPYC).", "a look for atoms to remove, on the learned potential PET-MAD-S (1.6): 24 s on 32 vCPUs (AMD EPYC 9755)."]}